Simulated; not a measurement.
{"formula": "PdSiF6", "space_group": "R-3", "property": "effective masses", "method": {"name": "r²SCAN without spin–orbit coupling or phonons, as the bare bands' conductivity masses, averaged over each edge's carriers at 300 K", "program": "The DFT code and BoltzTraP2 26.3.1", "known_error": "We have no test on magnets or on bands as narrow as its electrons' and holes', whose masses depend strongly on the functional, and whose real carriers often hop as small polarons."}, "notes": ["A carrier's mass is the harmonic mean over directions.", "The distance to the next band is the least at one k-point, among the states within 0.1 eV of the edge.", "A density-of-states mass is that of one band with both spins which would hold as many carriers.", "The moments are held in their order, which a real crystal may have lost at 300 K. Another order, even of nearly the same energy, can halve or double a heavy mass.", "Coordinates of k are in the reciprocal axes of the conventional cell.", "The remaining notes are on the crystal's structure and ground state.", "r²SCAN can choose the wrong magnetic order, or give one to a crystal that really has none."], "caution": "Some of these results are doubtful; see the notes after them.", "structure": {"cell": {"a": 4.914, "c": 13.374}, "sites": [["Pd", "3a", 0, 0, 0], ["Si", "3b", 0, 0, 0.5], ["F", "18f", -0.0028, 0.2804, 0.5729]], "relaxed_in": "r²SCAN", "starting_structure": "a calculated one from the Alexandria database"}, "values": {"electron_mass_mₑ": 16, "electron_masses_by_direction_mₑ": {"in the ab plane": 23, "along c": 9.5}, "electron_density_of_states_mass_mₑ": 17, "effective_density_of_conduction_states_at_300_K_per_cm3": 1.7e+21, "conduction_bottom_at": "zone-boundary point k = (0, 0.5, 1)", "distance_to_the_next_conduction_band_of_its_spin_eV": 0.01, "distance_to_the_conduction_bottom_of_the_other_spin_eV": 3.36, "hole_mass_mₑ": 18, "hole_masses_by_direction_mₑ": {"in the ab plane": 21, "along c": 15}, "hole_density_of_states_mass_mₑ": 18, "effective_density_of_valence_states_at_300_K_per_cm3": 1.9e+21, "valence_top_at": "zone-boundary point k = (0.5, 0, 0.5)", "distance_to_the_next_valence_band_of_its_spin_eV": 0.0, "distance_to_the_valence_top_of_the_other_spin_eV": 0.07}, "ground_state": {"method": "r²SCAN", "program": "dft", "energy_above_hull_meV_per_atom": 0, "magnetic_order": "ferromagnetic", "kind_of_order_is_decided_in_this_method": false}, "notes_on_the_results": {"notes": ["The gap of these bands, 2.56 eV, is well under HSE06's, 4.36, so their edges may be other states than the real ones, or have other shapes.", "The remaining notes are on the crystal's structure and ground state.", "The magnetic order is undecided, since the lowest states are too close to rank with confidence.", "The gap depends on the order: in r²SCAN and on the same k-points, another state, with opposed spins and no net moment, has a gap that is 0.05 eV wider.", "Without a U, the gap in r²SCAN of a compound with moments on an open d shell can be several times too narrow."]}, "run_times": {"this_property": ["r²SCAN single point with band energies, 4 runs (8 atoms, 8×8×8 k-mesh, spin-polarised): from 14 s (bands at 114 k-points) to 19 s (bands at 320 k-points) on 16 vCPUs (AMD EPYC), summing to 65 s.", "BoltzTraP2, band interpolation and Boltzmann transport (8 atoms, 7 bands, 380 irreducible k-points): 9 s on 4 vCPUs (AMD EPYC).", "Together these used 18 vCPU-minutes."]}}